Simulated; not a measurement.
{"formula": "K2Nd2IrO7", "space_group": "R-3c", "property": "Bader charges", "method": {"name": "r²SCAN, with Bader's analysis of the density", "program": "our DFT code", "known_error": "In our tests on ten compounds of lanthanides with 4f in the core, our DFT code's charge on the lanthanide was 0.03 to 0.08 e higher than VASP's, and no other element's differed by more."}, "notes": ["Sites are numbered by element in the order of the structure's list, and are given only where an element's atoms differ by 0.05 e or more.", "A Bader charge is not an oxidation state: in a salt it's usually smaller, and in an alloy it also counts how the atoms share the space.", "Our own script averages the atoms' charges, and gives any maximum of the density on a bond between two like atoms of a non-metal or metalloid to those atoms.", "The values leave out spin–orbit coupling.", "The remaining notes are on the crystal's structure and ground state.", "Nd is calculated as trivalent, with its 4f electrons held in the core, so their moment and levels are left out. Its PAW file is pslibrary's, regenerated with an added f projector that was set by agreement with VASP.", "With spin–orbit coupling a gap in r²SCAN is usually too narrow, so it needn't be nearer the real one than the gap without.", "The ground state's values with spin–orbit coupling are our DFT code's without it, plus the changes that VASP finds in r²SCAN, since our DFT code can't add it with our PAW files that hold 4f electrons in the core.", "The magnetic orders were compared without spin–orbit coupling, which is strong on Ir, and can change which is lowest.", "r²SCAN can choose the wrong magnetic order, or give one to a crystal that really has none."], "caution": "The crystal's structure or ground state is in some doubt; see the notes after the results.", "values": {"mean_charges_e": {"K": 0.85, "Nd": 2.19, "Ir": 2.22, "O": -1.18}, "charges_of_unlike_sites_e": {"O1": -1.39, "O2": -1.15}, "mean_basin_volumes_Å3": {"K": 17.6, "Nd": 16.7, "Ir": 10.3, "O": 14.0}}, "structure": {"cell": {"a": 5.67, "c": 38.152}, "sites": [["K", "12c", 0, 0, 0.0869], ["Nd", "12c", 0, 0, 0.191], ["Ir", "6b", 0, 0, 0], ["O", "6a", 0, 0, 0.25], ["O", "36f", 0.0135, 0.4306, 0.1939]], "relaxed_in": "r²SCAN", "starting_structure": "a calculated one from the Materials Project"}, "ground_state": {"method": "r²SCAN", "program": "our DFT code", "energy_above_hull_meV_per_atom": 0, "magnetic_order_without_4f_moments": "antiferromagnetic"}, "notes_on_the_results": {"notes": ["The remaining notes are on the crystal's structure and ground state.", "The ground state's band edges weren't searched for again with spin–orbit coupling, so its gap with that may be too wide.", "Without a U, the gap in r²SCAN of a compound with moments on an open d shell can be several times too narrow."]}, "run_times": {"this_property": ["Our DFT code, r²SCAN single point with Bader charges (48 atoms, 72 k-points, spin-polarised): 87 s on 16 vCPUs (AMD EPYC)."]}}